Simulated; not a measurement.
{"formula": "LiGdSn", "space_group": "P6_3mc", "property": "Bader charges", "method": {"name": "r²SCAN, with Bader's analysis of the density", "program": "our DFT code", "known_error": "In our tests on over 100 crystals, our DFT code's and VASP's mean charges of an element differed by 0.01 e in the median, and by about 0.3 e at most, in perchlorates, where our DFT code's match a calculation with all the electrons."}, "notes": ["A Bader charge is not an oxidation state: in a salt it's usually smaller, and in an alloy it also counts how the atoms share the space.", "Our own script averages the atoms' charges, and gives any maximum of the density on a bond between two like atoms of a non-metal or metalloid to those atoms.", "Electrons between the atoms, as in an electride, count as an atom's unless the density has a maximum there.", "The values leave out spin–orbit coupling.", "The remaining notes are on the crystal's structure and ground state.", "A non-collinear magnetic order, of which none was calculated, may be lower.", "r²SCAN can choose the wrong magnetic order in a metal."], "caution": "The crystal's structure or ground state is in some doubt; see the notes after the results.", "values": {"mean_charges_e": {"Li": 0.84, "Gd": 1.41, "Sn": -2.25}, "mean_basin_volumes_Å3": {"Li": 3.7, "Gd": 21.3, "Sn": 46.3}}, "structure": {"cell": {"a": 9.415, "c": 7.438}, "sites": [["Li", "2b", "1/3", "2/3", 0], ["Li", "6c", 0.1668, 0.8332, 0.3875], ["Gd", "2a", 0, 0, 0.176], ["Gd", "6c", 0.489, 0.511, 0.6807], ["Sn", "2b", "1/3", "2/3", 0.4127], ["Sn", "6c", 0.1668, 0.8332, 0.9439]], "relaxed_in": "r²SCAN", "starting_structure": "a calculated one from the Materials Project"}, "ground_state": {"method": "r²SCAN", "program": "our DFT code", "energy_above_hull_meV_per_atom": 0, "magnetic_order": "ferrimagnetic", "kind_of_order_is_decided_in_this_method": false}, "notes_on_the_results": {"notes": ["The remaining notes are on the crystal's structure and ground state.", "Learned potentials relaxed some other structures of this formula and put them higher, and DFT didn't calculate them, so one may still be lower.", "The magnetic order is undecided, since the lowest states are too close to rank with confidence. Its opposed Gd moments are equal, as in an antiferromagnet, and it counts as ferrimagnetic only because no symmetry relates their sites."]}, "run_times": {"this_property": ["Our DFT code, r²SCAN single point with Bader charges (24 atoms, 189 k-points, spin-polarised): 2.6 min on 16 vCPUs (AMD EPYC)."]}}